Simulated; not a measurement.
{"material": "amorphous Hf₀.₅Zr₀.₅O₁.₇₁N₀.₁₉ on 4H-SiC", "family": "amorphous insulators on GaN and silicon carbide", "design": {"channel": "4H-SiC", "host": "Zr", "guest": "Hf", "share": 0.5, "nitrogen": 0.1}, "what": "one cell of amorphous Hf₀.₅Zr₀.₅O₁.₇₁N₀.₁₉", "formula": "Hf17Zr17N6O59", "method": "Quenched from the melt with the learned potential PET-MAD, which also gave the vibrations, and relaxed with its cell in r²SCAN (our DFT code). The gap with vibrations is from one snapshot, so its difference from the gap at rest is noisy. A gap is at Γ. It passes over one filled level for every 20 anions, and up to as many empty ones that are spread over fewer than ten atoms. The optical permittivity is from r²SCAN in VASP.", "check_against_measurements": {"summary": "Barriers for holes were compared with 18 photoemission values from three groups, mostly of simple oxides on GaN. A change of insulator within one group's values was 0.63 eV off, against 1.03 eV for predicting no change, but among the metal oxides alone it was hardly better than predicting no change. Barriers for electrons failed the same check (1.6 eV off, no better than no change), and oxynitrides, the interface's own dipole and the other properties are unchecked.", "properties": {"barrier for holes": {"bar": "missed, with an error in a change of 0.63 eV, where 0.5 was allowed and predicting no change gives 1.03", "least_change_taken_as_resolved": "0.65 eV"}}, "failed": {"barrier for electrons": "an error in a change of 1.63 eV, against a bar of 0.50 and 1.60 for predicting no change"}}, "known_limit": "Against 12 measured cases on GaN and SiC, ten of this method's conduction edges were within about 0.8 eV, as often high as low. MgO's was about 3 eV too low, and that of an oxide of Al and Ti 1.5 eV too high. So a change in the barrier for electrons between insulators was no better than predicting none.", "caveats": ["By our own rule, a cell is partly crystallised if its cations' strongest Bragg peak is over half a perfect crystal's. Glassy ones have 0.15 to 0.4 of it, and some lie between.", "The hybrid's gaps of these glasses can miss those of real films by about 2 eV either way. Silica's is 9.9 eV against a measured 8.9 (Afanas'ev and Stesmans, 2000), and MgO's barriers on GaN are 2.3 eV for holes and 0.1 for electrons, against a measured 1.2 and 2.8 (Supardan and colleagues, 2019)."], "quench_ps": 13.8, "partly_crystallised": false, "density_g_cm3": 7.238, "optical_permittivity_zz": 4.567, "gap_ev": {"r2scan": 3.76, "hse06": 4.666, "dielectric_dependent_pbe0": 5.156, "dielectric_dependent_pbe0_with_vibrations": 5.14}, "cations": {"Hf": {"anions_around": 6.235, "median_bond_angstrom": 2.099}, "Zr": {"anions_around": 6.471, "median_bond_angstrom": 2.141}}, "largest_force_left_ev_angstrom": 0.052, "structure_from_learned_potential": {"lattice_angstrom": [[10.901, 0.0, 0.0], [0.0, 10.901, 0.0], [0.0, 0.0, 10.901]], "sites_fractional": [["O", 0.8047, 0.3194, 0.4273], ["Hf", 0.3294, 0.2822, 0.2233], ["Hf", 0.2661, 0.0201, 0.078], ["O", 0.3139, 0.8993, 0.4549], ["O", 0.4271, 0.6658, 0.461], ["O", 0.2411, 0.4175, 0.0889], ["O", 0.3136, 0.159, 0.375], ["Hf", 0.1777, 0.5262, 0.7616], ["O", 0.0235, 0.8077, 0.506], ["O", 0.9336, 0.2848, 0.9265], ["Zr", 0.7305, 0.1465, 0.6962], ["O", 0.1711, 0.8908, 0.9703], ["O", 0.0139, 0.4585, 0.1383], ["O", 0.073, 0.6285, 0.8988], ["N", 0.2736, 0.4195, 0.3373], ["Zr", 0.3773, 0.4395, 0.9485], ["O", 0.5139, 0.3571, 0.2994], ["O", 0.8051, 0.5828, 0.9589], ["Zr", 0.7075, 0.8278, 0.6737], ["O", 0.6855, 0.1725, 0.8726], ["O", 0.3148, 0.653, 0.1505], ["Hf", 0.7141, 0.9573, 0.3954], ["O", 0.5866, 0.8766, 0.2717], ["O", 0.0578, 0.2503, 0.3695], ["Zr", 0.4911, 0.91, 0.8388], ["O", 0.1303, 0.3848, 0.6307], ["O", 0.3629, 0.4567, 0.7573], ["N", 0.6285, 0.2902, 0.634], ["Zr", 0.7562, 0.414, 0.5686], ["O", 0.46, 0.2835, 0.8714], ["Hf", 0.9928, 0.9813, 0.6], ["Zr", 0.037, 0.624, 0.5132], ["O", 0.0714, 0.6837, 0.1411], ["O", 0.6225, 0.5129, 0.477], ["O", 0.2151, 0.6538, 0.6287], ["O", 0.2936, 0.6033, 0.8998], ["O", 0.681, 0.2811, 0.0931], ["Hf", 0.4425, 0.4889, 0.4114], ["O", 0.3749, 0.3773, 0.5372], ["O", 0.05, 0.0107, 0.4208], ["O", 0.7347, 0.6417, 0.7432], ["Zr", 0.0283, 0.255, 0.7519], ["Hf", 0.81, 0.1805, 0.0129], ["O", 0.5466, 0.6006, 0.2576], ["O", 0.9245, 0.2391, 0.1653], ["Zr", 0.3645, 0.7568, 0.5963], ["Hf", 0.0843, 0.3141, 0.0385], ["O", 0.4258, 0.1112, 0.1703], ["Zr", 0.4281, 0.0127, 0.3375], ["Zr", 0.5271, 0.1678, 0.0071], ["O", 0.8357, 0.0025, 0.265], ["Hf", 0.9984, 0.9497, 0.8872], ["O", 0.1084, 0.9192, 0.7336], ["O", 0.0305, 0.5033, 0.3691], ["Zr", 0.0228, 0.0997, 0.2572], ["Zr", 0.2092, 0.2649, 0.5049], ["O", 0.6742, 0.8425, 0.8699], ["N", 0.7807, 0.5026, 0.2294], ["O", 0.1256, 0.9483, 0.2087], ["O", 0.8665, 0.2966, 0.6755], ["Zr", 0.1742, 0.5424, 0.2417], ["Hf", 0.608, 0.4349, 0.164], ["O", 0.3517, 0.9089, 0.7154], ["Zr", 0.6281, 0.666, 0.9073], ["N", 0.3901, 0.0469, 0.9271], ["Hf", 0.453, 0.3073, 0.6872], ["O", 0.9067, 0.8, 0.9838], ["Zr", 0.718, 0.6372, 0.3656], ["Hf", 0.9174, 0.3749, 0.2999], ["O", 0.1194, 0.1145, 0.888], ["Hf", 0.8944, 0.6197, 0.1201], ["Hf", 0.1546, 0.8606, 0.3683], ["Hf", 0.4824, 0.7536, 0.1598], ["N", 0.1085, 0.1371, 0.625], ["O", 0.52, 0.7474, 0.7133], ["O", 0.6605, 0.7404, 0.0804], ["O", 0.5754, 0.0639, 0.4271], ["Hf", 0.1998, 0.714, 0.012], ["O", 0.8325, 0.7494, 0.243], ["O", 0.1737, 0.6797, 0.3774], ["Zr", 0.7777, 0.8945, 0.1075], ["O", 0.1515, 0.3673, 0.8697], ["N", 0.177, 0.1794, 0.1381], ["O", 0.4514, 0.326, 0.0869], ["O", 0.34, 0.1714, 0.6475], ["Hf", 0.906, 0.669, 0.8236], ["O", 0.8483, 0.584, 0.4899], ["O", 0.6666, 0.0343, 0.0596], ["O", 0.6121, 0.9902, 0.7047], ["O", 0.8059, 0.0056, 0.5584], ["O", 0.9151, 0.0271, 0.0383], ["O", 0.9098, 0.0747, 0.7703], ["O", 0.5393, 0.5246, 0.0018], ["Zr", 0.243, 0.0546, 0.757], ["O", 0.8912, 0.8358, 0.737], ["O", 0.3536, 0.8925, 0.1964], ["O", 0.9933, 0.5715, 0.6908], ["O", 0.4572, 0.7773, 0.9725], ["O", 0.6963, 0.7942, 0.4865]]}, "structure_after_r2scan": {"lattice_angstrom": [[10.729, -0.277, 0.004], [-0.277, 10.985, 0.04], [0.004, 0.04, 10.934]], "sites_fractional": [["O", 0.7991, 0.3204, 0.4276], ["Hf", 0.328, 0.2851, 0.2252], ["Hf", 0.257, 0.0207, 0.0794], ["O", 0.3201, 0.9008, 0.457], ["O", 0.4318, 0.6664, 0.4651], ["O", 0.2408, 0.417, 0.096], ["O", 0.3135, 0.161, 0.3762], ["Hf", 0.1782, 0.5256, 0.7631], ["O", 0.0309, 0.807, 0.5013], ["O", 0.9357, 0.2762, 0.9243], ["Zr", 0.7337, 0.1456, 0.6962], ["O", 0.1689, 0.888, 0.9681], ["O", 0.0122, 0.459, 0.1395], ["O", 0.0749, 0.6336, 0.8965], ["N", 0.2709, 0.4188, 0.3391], ["Zr", 0.3699, 0.4321, 0.9453], ["O", 0.5108, 0.3617, 0.2945], ["O", 0.7983, 0.5823, 0.9598], ["Zr", 0.707, 0.8276, 0.6726], ["O", 0.6829, 0.1679, 0.8715], ["O", 0.3168, 0.6492, 0.1555], ["Hf", 0.7139, 0.9583, 0.3951], ["O", 0.5825, 0.8821, 0.2723], ["O", 0.0538, 0.2505, 0.3706], ["Zr", 0.4912, 0.9121, 0.8443], ["O", 0.1356, 0.3814, 0.6364], ["O", 0.3673, 0.4618, 0.756], ["N", 0.6353, 0.2921, 0.643], ["Zr", 0.7645, 0.4139, 0.5707], ["O", 0.4577, 0.2848, 0.8685], ["Hf", 0.9987, 0.9785, 0.5954], ["Zr", 0.0415, 0.6257, 0.5134], ["O", 0.0792, 0.6849, 0.1396], ["O", 0.6255, 0.5084, 0.4792], ["O", 0.2157, 0.6538, 0.6301], ["O", 0.2949, 0.597, 0.9026], ["O", 0.6809, 0.2871, 0.0889], ["Hf", 0.4448, 0.4931, 0.4093], ["O", 0.3784, 0.3782, 0.5359], ["O", 0.0657, 0.01, 0.4186], ["O", 0.7281, 0.6428, 0.7442], ["Zr", 0.0332, 0.2478, 0.7528], ["Hf", 0.8048, 0.1769, 0.0166], ["O", 0.5495, 0.6032, 0.2596], ["O", 0.9224, 0.236, 0.165], ["Zr", 0.3671, 0.7618, 0.5938], ["Hf", 0.0812, 0.3142, 0.0435], ["O", 0.42, 0.1109, 0.1684], ["Zr", 0.4286, 0.0214, 0.3391], ["Zr", 0.5232, 0.1716, 0.0047], ["O", 0.8369, 0.0024, 0.263], ["Hf", 0.9977, 0.9464, 0.885], ["O", 0.1102, 0.9194, 0.7313], ["O", 0.0293, 0.4992, 0.3749], ["Zr", 0.0224, 0.0991, 0.2599], ["Zr", 0.21, 0.267, 0.5051], ["O", 0.6731, 0.8438, 0.8731], ["N", 0.7826, 0.5051, 0.2314], ["O", 0.112, 0.9485, 0.2014], ["O", 0.8749, 0.2912, 0.6694], ["Zr", 0.1736, 0.5415, 0.2439], ["Hf", 0.6089, 0.4388, 0.1583], ["O", 0.3541, 0.908, 0.7187], ["Zr", 0.6205, 0.6661, 0.9032], ["N", 0.3893, 0.047, 0.9259], ["Hf", 0.4567, 0.3153, 0.6864], ["O", 0.9045, 0.7957, 0.983], ["Zr", 0.7222, 0.6367, 0.3672], ["Hf", 0.9142, 0.3723, 0.2986], ["O", 0.1254, 0.1087, 0.8887], ["Hf", 0.8971, 0.625, 0.1167], ["Hf", 0.1617, 0.8614, 0.3571], ["Hf", 0.4783, 0.7564, 0.1672], ["N", 0.1132, 0.1362, 0.6249], ["O", 0.5172, 0.7474, 0.7202], ["O", 0.6475, 0.7436, 0.0772], ["O", 0.5823, 0.0688, 0.4264], ["Hf", 0.2127, 0.7162, 0.0092], ["O", 0.8303, 0.7508, 0.2354], ["O", 0.1771, 0.682, 0.3755], ["Zr", 0.7733, 0.8937, 0.1031], ["O", 0.1588, 0.3665, 0.876], ["N", 0.1729, 0.1787, 0.1375], ["O", 0.4477, 0.3239, 0.0828], ["O", 0.3484, 0.1725, 0.6483], ["Hf", 0.905, 0.664, 0.8208], ["O", 0.8515, 0.5918, 0.4922], ["O", 0.6613, 0.0348, 0.063], ["O", 0.6146, 0.9846, 0.7009], ["O", 0.8104, 0.0029, 0.5553], ["O", 0.9074, 0.0247, 0.0289], ["O", 0.9118, 0.0701, 0.766], ["O", 0.5335, 0.5269, 0.0025], ["Zr", 0.2504, 0.0533, 0.7581], ["O", 0.8923, 0.8308, 0.7359], ["O", 0.336, 0.8905, 0.2101], ["O", 0.9891, 0.5629, 0.6918], ["O", 0.4334, 0.787, 0.9826], ["O", 0.6947, 0.7939, 0.4848]]}, "run_times": ["r²SCAN and HSE06 on the channel's crystal in our DFT code (8 atoms): 8 s on 16 vCPUs (Intel Xeon).", "melt, quench and vibrations of the glass with PET-MAD, 6 runs (99 atoms): 913 to 2,389 s each on 4 vCPUs (AMD EPYC, Intel Xeon).", "r²SCAN relaxation of the glass in our DFT code, 6 runs (99 atoms): 178 to 610 s each on 16 vCPUs (Intel Xeon).", "levels of the glass in our DFT code, once with HSE06 and twice with dielectric-dependent PBE0, 6 runs (99 atoms): 324 to 1,142 s each on 16 vCPUs (AMD EPYC, Intel Xeon).", "melt and quench of the insulator on the channel with PET-MAD, 10 runs (272 atoms): 1,339 to 4,068 s each on 16 vCPUs (AMD EPYC).", "r²SCAN relaxation of the stack in our DFT code, 10 runs (368 atoms): 256 to 518 s each on 16 vCPUs (Intel Xeon)."]}